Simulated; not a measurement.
{"formula": "Zn3SeS2", "space_group": "Cc", "property": "dielectric response", "method": {"name": "r²SCAN perturbation theory, at 0 K", "program": "dft", "known_error": "In our tests against measurements, in r²SCAN, electronic permittivities of main-group and closed-shell compounds were typically 4% too high (65 crystals), and static ones under 20 were 4% off (85, mostly measured at room temperature)."}, "notes": ["The indices and the reflectance, at normal incidence, hold well below the gap and above the vibrations, and the polarisability is by Clausius and Mossotti's relation. A single permittivity is a mean over directions, and the single index and the reflectance follow from the mean electronic permittivity. The principal indices are listed lowest first, and the birefringence is their spread.", "Tensors have x along a and y in the plane of a and b, and a Born tensor is that of the atom at its site's listed position, with a row for each direction of the field. An element's sites are numbered in the structure's order.", "The listed frequencies are harmonic, at Γ and transverse, with each degenerate set given once. Stability away from Γ wasn't calculated.", "The static permittivity is for a cell that keeps its shape, so it leaves out any part from a piezoelectric strain.", "The remaining notes are on the crystal's structure and ground state.", "The gap in r²SCAN is typically 20 to 30% too narrow, by our tests."], "caution": "Some of these results are doubtful; see the notes after them.", "values": {"static_permittivity": 8.89, "electronic_permittivity": 5.76, "ionic_permittivity": 3.13, "refractive_index": 2.4, "principal_refractive_indices": [2.398, 2.399, 2.4], "birefringence": 0.003, "reflectance_below_the_gap": 0.169, "electronic_polarisability_Å3_per_formula_unit": 18.1, "static_permittivity_tensor": [[8.89, 0, 0], [0, 8.89, 0], [0, 0, 8.89]], "electronic_permittivity_tensor": [[5.75, 0, -0.01], [0, 5.76, 0], [-0.01, 0, 5.75]], "born_charges_e": [{"site": "Zn1", "mean": 2.02, "tensor": [[2.06, 0.01, 0.02], [-0.01, 2.0, -0.01], [0.01, 0, 2.01]]}, {"site": "Zn2", "mean": 2.03, "tensor": [[2.02, -0.02, 0], [-0.04, 2.05, 0], [0, 0.04, 2.01]]}, {"site": "Zn3", "mean": 1.99, "tensor": [[1.96, -0.02, -0.02], [-0.03, 2.0, 0], [0, 0.03, 2.02]]}, {"site": "Se", "mean": -1.85, "tensor": [[-1.83, -0.01, -0.01], [-0.01, -1.86, 0.01], [-0.01, -0.02, -1.86]]}, {"site": "S1", "mean": -2.1, "tensor": [[-2.09, -0.03, 0], [0.01, -2.12, 0.03], [0, -0.03, -2.09]]}, {"site": "S2", "mean": -2.1, "tensor": [[-2.13, -0.03, 0.01], [0.02, -2.08, 0], [0.01, -0.01, -2.09]]}], "infrared_active_frequencies_cm-1": [65, 65, 79, 84, 90, 91, 109, 110, 113, 115, 179, 179, 185, 186, 187, 210, 210, 211, 213, 217, 221, 277, 281, 284, 292, 292, 295, 296, 312, 316, 321, 321, 326], "permittivity_that_each_adds": [0.0, 0.0, 0.0, 0.0, 0.0, 0.0, 0.0, 0.0, 0.0, 0.0, 0.0, 0.02, 0.01, 0.0, 0.0, 0.28, 0.21, 0.49, 0.16, 0.16, 0.09, 0.58, 0.51, 0.47, 0.04, 0.01, 0.02, 0.02, 0.01, 0.02, 0.02, 0.01, 0.01], "other_optical_frequencies_cm-1": [], "highest_polar_longitudinal_frequency_cm-1": 337}, "structure": {"cell": {"a": 6.712, "b": 11.63, "c": 6.71, "beta": 109.46}, "sites": [["Zn", "4a", 0, 0.0828, 0], ["Zn", "4a", 0.0152, 0.2437, 0.5009], ["Zn", "4a", 0.0183, 0.4102, 0.0132], ["Se", "4a", 0.386, 0.0848, 0.1288], ["S", "4a", 0.3857, 0.2524, 0.6301], ["S", "4a", 0.3865, 0.417, 0.1297]], "relaxed_in": "r²SCAN", "starting_structure": "a calculated one from the Alexandria database"}, "ground_state": {"method": "r²SCAN", "program": "dft", "energy_above_hull_meV_per_atom": 6, "magnetic_order": "none"}, "notes_on_the_results": {"notes": ["The k-mesh may be coarse for the vibrations. It wasn't refined further, since a small error in their forces would change the static permittivity by under 4%.", "Of the 3.13 that the ions add to the mean permittivity, 0.58 comes from the vibration at 277 cm⁻¹ (kinetic energy 75% S and 24% Zn), 0.51 from that at 281 cm⁻¹ (79% S and 19% Zn) and 0.49 from that at 211 cm⁻¹ (56% Se and 43% Zn). The lowest vibration that adds 0.1 or more is at 210 cm⁻¹ (59% Se and 40% Zn), and adds 0.28. The polar vibrations' mean frequency, weighted by what each adds and taken over inverse squares, is 244 cm⁻¹.", "The lowest optical vibration's kinetic energy is 63% Zn, 25% Se and 12% S, and the highest one's 89% S."]}, "run_times": {"this_property": ["r²SCAN DFPT Γ-point phonons, permittivity and Born charges with their ground state (12 atoms, 4×4×4 k-mesh, further k-points of its own for the field's response): 79 s on 16 vCPUs (AMD EPYC)."]}}